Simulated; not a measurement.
{"formula": "Sn2Cl3F", "space_group": "C2/m", "property": "refractive index and optical absorption", "method": {"name": "r²SCAN+rVV10 by independent particles, moved to HSE06's gap, without excitons, local fields, phonons or spin–orbit coupling", "program": "dft", "known_error": "In our tests on 54 crystals with direct gaps over 1.2 eV, it missed the refractive index measured below the gap by 3% on average, while Abbe numbers were about a quarter too high, and absorption near the edge was often only half the measured."}, "notes": ["Local fields would lower the index and the absorption most for light polarised perpendicular to its layers. In our tests on four layered semiconductors, that index less the one within the layers was 0.2 to 0.6 too high, so a large birefringence may be half the real one, and a small one many times too small or of the wrong sign.", "The onsets share the error of HSE06's gap. In our tests on 31 oxides and halides of Zn, Cd, Ga, In, Ge, Sn or Sb, HSE06's gap was nearly always narrower than the measured one, by 0.55 eV on average.", "Coordinates of k are in the reciprocal axes of the conventional cell.", "The remaining notes are on the crystal's structure and ground state.", "The gap of a halide in r²SCAN+rVV10 is typically 25 to 35% too narrow, by our tests."], "values": {"refractive_index_at_long_wavelengths": 2.07, "electronic_permittivity": 4.27, "refractive_index_at_589_nm": 2.15, "refractive_index_at_589_nm_by_polarisation": {"at 13° from c": 2.13, "at 38° from a": 2.15, "along b": 2.18}, "birefringence_at_long_wavelengths": 0.056, "birefringence_at_589_nm": 0.059, "abbe_number": 17, "onset_of_direct_absorption_at_1_per_μm_eV": 3.53, "onset_above_band_gap_eV": 0.27, "onset_of_direct_absorption_at_10_per_μm_eV": 4.07, "direct_absorption_at_589_nm_per_μm": 0, "efficiency_of_an_ideal_solar_cell_0.5_μm_thick_by_direct_absorption_percent": 1.1}, "structure": {"cell": {"a": 15.792, "b": 4.092, "c": 10.744, "beta": 115.07}, "sites": [["Sn", "4i", 0.1118, 0, 0.4614], ["Sn", "4i", 0.3752, 0, 0.1739], ["Cl", "4i", 0.1419, 0, 0.9999], ["Cl", "4i", 0.2706, 0, 0.3778], ["Cl", "4i", 0.4483, 0, 0.7648], ["F", "4i", 0.0642, 0, 0.6373]], "relaxed_in": "r²SCAN+rVV10", "starting_structure": "a calculated one from the Alexandria database"}, "ground_state": {"method": "r²SCAN+rVV10", "program": "dft", "energy_above_hull_meV_per_atom": 108, "magnetic_order": "none"}, "notes_on_the_results": {"notes": ["Every transition is moved up by 0.65 eV, which makes the least direct gap 3.48 eV, as in HSE06. The band gap in HSE06 is 3.26 eV, and without phonons nothing is absorbed between the two.", "The transition across r²SCAN+rVV10's least direct gap, at a point near k = (0.8, 0, −0.4), is weak: its Kane energy 2|p|²/m is 0.18 eV, as a mean over polarisations. The first transition at that point whose mean Kane energy is 1 eV or more lies 1.54 eV higher.", "Some polarisation reaches 1 per μm at 3.49 eV, and at 3.84 eV all of them do, a spread of 0.35 eV. The first polarisation lies at 26° from a and the last along b, 90° apart.", "Up to 10 eV, the mean ε₂, smoothed by 0.1 eV, has a peak of 8.3 at 6.3 eV."]}, "run_times": {"this_property": ["HSE06 single point with band energies (12 atoms, 36 k-points, bands at 6 k-points): 17 s on 16 vCPUs (Intel Xeon).", "r²SCAN+rVV10 single point with independent-particle optics (12 atoms, 60 k-points, 15-point k-mesh for the optics, 113 bands, k·p interpolation between the k-points): 45 s on 4 vCPUs (Intel Xeon).", "r²SCAN+rVV10 single point with independent-particle optics (12 atoms, 60 k-points, 1 k-point for the optics, 25 empty bands): 30 s on 4 vCPUs (Intel Xeon).", "Together these used 9.5 vCPU-minutes."]}}